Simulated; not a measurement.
{"property": "binding of a point defect to a dislocation", "host": "BAs", "host_structure": "zinc-blende", "dislocation": "30° Shockley partial", "burgers_vector": "1/6⟨112⟩, 1.95 Å long", "line": "⟨110⟩", "glide_plane": "{111}", "core": "B core", "form": "glide set, with its core atoms paired along the line", "defect": "C in place of As", "series": ["Substitutes for As, and its vacancy, at the 30° Shockley partial (B core) in BAs, by defect", "C in place of As at the dislocations of BAs, by dislocation"], "definition": "The defect's energy in the perfect crystal less that at its best place found at the core, each over the same cell without it, so that a positive value means attraction. The defect is defined by the atoms added and removed, and may take any shape. The main value has the Fermi level at the middle of each method's own gap, and on each side the charge that HSE06 makes stable there, among those found. The cores' own bands keep their filling.", "cell": "A periodic cell of 576 atoms, 13.5 Å long along the line, has two straight dislocations of opposite sign, joined by a ribbon of intrinsic stacking fault. Each lies 16 Å from the nearest other, and the cell was strained to cancel its mean stress, except along the line. The two cores are chemically unlike, and can carry opposite charges, which shifts each one's electrostatic potential. One dislocation takes the defect.", "method": "Plane-wave PAW DFT in our DFT code, at 0 K, with no vibrations or spin–orbit coupling. Every run has a cutoff of 330 eV (the middle of its fade, and below the program's default for many elements), with our DFT code's larger frozen core for As, and Gaussian smearing of 0.01 eV. r²SCAN relaxed the structures, at its own lattice. The values in HSE06 and a dielectric-dependent r²SCAN hybrid (10.7% exact exchange, which is 1/ε∞ in r²SCAN) are single points on those. Each supercell's energy follows our DFT code's search for lower electronic states, magnetic ones included. The reference is a perfect supercell of 576 atoms with the same length along the line. Forces are under 0.02 eV/Å, at the k-point (¼, ¼, ¼). Charged cells have Kumagai and Oba's correction, with r²SCAN's static permittivity (a mean of 9.4), and the two cells are aligned by the potential at the atoms farthest from the cores. A charge counts only where our own test finds its carriers bound to the defect, and not spread through the cell or along a core. A carrier that only a hybrid's own relaxation would trap is missed.", "search": "At the core the learned potential PET-MAD made 68 relaxations, from unlike sites and from random leaps. At each charge of the main search another learned potential relaxed 48 starts. DFT relaxed 18 structures: the lowest of those and some sites picked for their strain or bonding, and at other charges its own lowest and some with a bond opened. The perfect crystal was searched likewise, with 3 in DFT.", "known_errors": "This kind of calculation missed its small check against measurements. In Si, r²SCAN binds neutral O 44% and neutral B 90% more strongly than measured, and neutral Au 53% more weakly, though measurements average over sites. A weaker check of sites, mostly against images of nitride alloys, passed with 9 of 10: in eight cases in GaN, AlN and diamond (four from one experiment) r²SCAN puts the solute on the observed side of the core, as its size alone would, and in GaN it picks the dislocation that gathers more Al, but not the one that gathers more Mg. Binding energies in other hosts, and the charge levels, are unchecked. In 15 repeats, a cell with 1.8 times the atoms changed r²SCAN's binding by 0.025 eV (3%) on average, and by up to 0.08 eV (20%) for a charged dopant in GaAs. In 5, a longer line changed it by 0.016 eV (1%) on average. In 29 random cases, two searches from different seeds, one twice as wide and neither with exchanges of atoms, gave main values within 0.05 eV in 25. For a vacancy and an interstitial in SiC they differed by 0.6 and 0.7 eV (19 and 66%). In 6 cases the energy at some charge differed by over 0.1 eV, so the other charges and the levels are less sure. On 67 bindings in 14 semiconductors, r²SCAN in VASP differed by 0.024 eV (2%) on average, and at most by 0.18 eV (43%), for Cu in InP. That leaves out five in which VASP ended in another spin state, and those in which it gave no value. In 58 tests of r²SCAN, PBEsol and RPBE on small cells, these settings gave forces within 0.5% of those at 600 eV with the default cores.", "doubts": ["A charged defect's binding here includes the electrostatic potential of a charged line, which depends on the distance to the other core, and in a real crystal on its screening.", "Some of these results are doubtful; see the notes after them."], "charge": {"at_the_core": -1, "in_the_perfect_crystal": -1}, "binding_energy_eV": {"r²SCAN": 0.4, "HSE06": 0.41, "dielectric-dependent r²SCAN hybrid": 0.41}, "agreement": "All find attraction. They span 0.01 eV, or 2% of their mean size.", "by_charge": {"+3": {"r²SCAN at the core": "leaves holes in a band", "r²SCAN in the perfect crystal": "not calculated"}, "+1": {"r²SCAN at the core": "4 B at 1.56–1.88 Å, 0.0 μB, but not stable while the clean core is neutral, so the core itself may hold these carriers", "r²SCAN in the perfect crystal": "leaves holes in a band"}, "0": {"r²SCAN at the core": "4 B at 1.60–1.80 Å, 1.0 μB, but not stable while the clean core is neutral, so the core itself may hold these carriers", "r²SCAN in the perfect crystal": "leaves holes in a band"}, "−1": {"r²SCAN at the core": "4 B at 1.67–1.72 Å, 0.0 μB", "r²SCAN in the perfect crystal": "4 B at 1.72 Å, 0.0 μB", "binding_eV": {"r²SCAN": 0.4, "HSE06": 0.41}}}, "charge_levels": {"about": "Transitions between the charges that count, in eV above the perfect crystal's valence edge, so with no shallow, hydrogen-like ones. HSE06 has only the charges that r²SCAN makes stable in or near its gap, at the core or in the crystal. The core's are given only within the window in which the clean core stays neutral, as judged by the clean array's bands and by opening a bond to trap two carriers.", "r²SCAN": {"crystal's_gap": 1.4, "in_the_perfect_crystal": "none found", "window": [0.11, 0.7], "at_the_core": "none found", "binding_eV_with_the_Fermi_level_at_the_window's_ends": [0.4, 0.4]}, "HSE06": {"crystal's_gap": 1.84, "in_the_perfect_crystal": "none found", "window": [0.12, 1.16], "at_the_core": "none found", "binding_eV_with_the_Fermi_level_at_the_window's_ends": [0.41, 0.41]}}, "by_place": {"about": "r²SCAN's binding at each unlike place that it relaxed, with the charge −1 there and in the perfect crystal.", "columns": ["x from the core's middle (Å)", "y", "the clean site's volume (% over the crystal's)", "nearest atoms", "binding (eV)"], "rows": [[-0.9, 5.2, -3.6, "4 B at 1.67–1.72 Å", 0.4], [-4.6, -0.4, -1.5, "4 B at 1.67–1.74 Å", 0.14], [-1.7, -0.4, 0.2, "4 B at 1.67–1.74 Å", -0.01], [0.1, 2.5, 0.5, "4 B at 1.69–1.73 Å", -0.02], [6.9, 7.9, 0.0, "4 B at 1.72–1.73 Å", -0.03, "between the dislocations"], [-1.6, -0.4, 12.3, "4 B at 1.68–1.83 Å", -0.92], [1.8, -0.4, 12.7, "4 B at 1.71–1.84 Å", -1.05]]}, "structures_in_r²SCAN": {"about": "Of the main states. Atoms are given in Å from the guest, with z along the line, and at the core y normal to {111}. The crystal's nearest neighbours are 2.07 Å apart. A Löwdin charge depends on its basis, and suits only a comparison of the two places.", "clean_core": {"period_ang": 6.77, "in_6.77_ang_of_line": {"rings_of_3_4_5_or_7_atoms": {"5": 3}, "atoms_without_their_four_usual_neighbours": {"B bonded to 3 As and 1 B": 2}}, "shortest_and_longest_bonds_ang": {"B–As": [2.0, 2.19], "B–B": [1.82, 1.82]}, "least_and_greatest_bond_angle_deg": [87, 130]}, "at_the_core": {"ang_from_the_core's_middle": 5.3, "side": "the extra half-plane's (compressed)", "clean_site's_Voronoi_volume_percent_over_the_crystal's": -3.6, "clean_site's_neighbours": {"B": 4}, "electron's_potential_energy_at_the_clean_site_over_the_far_atoms'_eV": 0.26, "nearest_atoms": "4 B at 1.67–1.72 Å", "ang_off_its_site": 0.01, "host_atoms_that_moved_over_0.3_bonds": 0, "Lowdin_charge_e": -0.32, "moment_added_to_the_cell_muB": 0.0, "charge_correction_eV": 0.08, "atoms": ["C 0.00 0.00 0.00", "B 0.03 -1.67 0.01", "B -0.80 0.52 -1.39", "B 1.63 0.54 -0.07", "B -0.80 0.52 1.44", "As -2.82 -0.09 -1.54", "As -0.95 2.61 -1.63", "As 1.91 2.62 -0.07", "As 2.86 -0.04 1.54", "As -0.94 2.61 1.68", "As 0.98 -2.68 1.56", "As 0.95 -2.68 -1.61", "As 0.03 -0.08 3.30", "As -1.84 -2.75 0.15", "As 0.03 -0.08 -3.32", "As -2.82 -0.09 1.76", "As 2.85 -0.05 -1.77"]}, "in_the_perfect_crystal": {"nearest_atoms": "4 B at 1.72 Å", "ang_off_its_site": 0.0, "host_atoms_that_moved_over_0.3_bonds": 0, "Lowdin_charge_e": -0.32, "moment_added_to_the_cell_muB": 0.0, "charge_correction_eV": 0.08, "atoms": ["C 0.00 0.00 0.00", "B 0.00 -1.72 0.00", "B 1.62 0.57 0.00", "B -0.81 0.57 -1.41", "B -0.81 0.57 1.41", "As 0.95 -2.69 1.66", "As 0.95 -2.69 -1.66", "As 2.85 0.00 1.66", "As 2.85 0.00 -1.66", "As -1.91 -2.69 0.00", "As 1.90 2.70 0.00", "As -2.86 0.00 -1.65", "As -0.95 2.70 -1.65", "As -2.86 0.00 1.65", "As -0.95 2.70 1.65", "As 0.01 0.00 -3.31", "As 0.01 0.00 3.31"]}}, "notes_on_the_results": {"doubts": ["In r²SCAN the clean cell would itself take up charge at that Fermi level, so the neutral line isn't the true reference there."]}, "run_times": ["r²SCAN relaxation of the host alone in the dipole's cell, with a search for lower electronic states, in our DFT code (576 atoms): 33 s on one H100.", "a search of a defect's sites and shapes, with the learned potential PET-MAD, 2 runs (576 atoms): 181 to 230 s each on 16 vCPUs (AMD EPYC, Intel Xeon).", "r²SCAN relaxation of the defect in the dipole's cell, with a search for lower electronic states, in our DFT code, 18 runs (576 atoms): 20 to 54 s each on one H100.", "relaxations with a learned potential, and not DFT, 7 runs (576 atoms): 4 to 10 s each on one shared H100.", "r²SCAN relaxation of the host after the guest has left, in the dipole's cell, with a search for lower electronic states, in our DFT code, 2 runs (576 atoms): 24 to 29 s each on one H100.", "HSE06 single point of the defect in the dipole's cell, with a search for lower electronic states, in our DFT code, 2 runs (576 atoms): 35 to 36 s each on one H100.", "HSE06 single point of the host alone in the dipole's cell, with a search for lower electronic states, in our DFT code (576 atoms): 39 s on one H100.", "r²SCAN relaxation of carriers that the clean core traps, in the dipole's cell, with a search for lower electronic states, in our DFT code, 2 runs (576 atoms): 32 to 42 s each on one H100.", "dielectric-dependent r²SCAN hybrid single point of the defect in the dipole's cell, with a search for lower electronic states, in our DFT code (576 atoms): 49 s on one H100.", "dielectric-dependent r²SCAN hybrid single point of the host alone in the dipole's cell, with a search for lower electronic states, in our DFT code (576 atoms): 48 s on one H100.", "r²SCAN relaxation of the host alone in the perfect supercell, with a search for lower electronic states, in our DFT code (576 atoms): 20 s on one H100.", "r²SCAN relaxation of the defect in the perfect supercell, with a search for lower electronic states, in our DFT code, 3 runs (576 atoms): 21 to 38 s each on one H100.", "HSE06 single point of the defect in the perfect supercell, with a search for lower electronic states, in our DFT code (576 atoms): 38 s on one H100.", "HSE06 single point of the host alone in the perfect supercell, with a search for lower electronic states, in our DFT code (576 atoms): 38 s on one H100.", "dielectric-dependent r²SCAN hybrid single point of the defect in the perfect supercell, with a search for lower electronic states, in our DFT code (576 atoms): 51 s on one H100.", "dielectric-dependent r²SCAN hybrid single point of the host alone in the perfect supercell, with a search for lower electronic states, in our DFT code (576 atoms): 47 s on one H100."]}